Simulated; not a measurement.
{"formula": "Ti6FeP2", "space_group": "P-62m", "property": "plasma frequency and Fermi velocity", "method": {"name": "r²SCAN", "program": "The DFT code and BoltzTraP2 26.3.1", "known_error": "In our tests on 28 metals, its plasma frequencies missed the measured ones by 13% in the median and were mostly too high, most of all in the magnets Fe and FeSn, at 1.7 and 2.6 times the measured."}, "notes": ["BoltzTraP2 interpolated the bands from 908 irreducible k-points. The sums over the Fermi surface are at 300 K, without spin–orbit coupling. The plasma frequency is Drude's, unscreened. All electrons are taken to have one mean free path λ, which isn't calculated. Correlations that make electrons heavier are left out.", "These are the figures of the magnetic order that is given, and can change much with that order.", "The remaining notes are on the crystal's structure and ground state.", "r²SCAN puts the magnetic metals Cr, Fe and Co too low in energy beside many of their compounds, so one that has been made can seem unstable, most of all where that element is among its competing phases.", "r²SCAN can give a metal moments that are too large, or that the real one lacks, and can choose the wrong order."], "caution": "The crystal's structure or ground state is in some doubt; see the notes after the results.", "values": {"plasma_frequency_eV": 1.65, "rms_fermi_velocity_1e5_m_per_s": 1.56, "resistivity_times_mean_free_path_1e-16_ohm_m2": 32.3, "lowest_plasma_frequency_eV": 1.24, "highest_plasma_frequency_eV": 2.25, "resistivity_times_mean_free_path_along_best_axis_1e-16_ohm_m2": 19.4, "resistivity_times_mean_free_path_along_worst_axis_1e-16_ohm_m2": 48.1}, "structure": {"cell": {"a": 6.826, "c": 3.277}, "sites": [["Ti", "3f", 0.4147, 0, 0], ["Ti", "3g", 0.7467, 0, 0.5], ["Fe", "1a", 0, 0, 0], ["P", "2d", "1/3", "2/3", 0.5]], "relaxed_in": "r²SCAN", "starting_structure": "a calculated one from the Alexandria database"}, "ground_state": {"method": "r²SCAN", "program": "dft", "energy_above_hull_meV_per_atom": 84, "magnetic_order": "antiferromagnetic", "kind_of_order_is_decided_in_this_method": false}, "notes_on_the_results": {"notes": ["The plasma frequency is 1.24 eV in the ab plane and 2.25 along c, with a root mean square of 1.65. On their own k-mesh, these sums have 0.63 states per eV and atom at the Fermi level.", "The resistivity times λ is 48.1 × 10⁻¹⁶ Ω m² in the ab plane and 19.4 along c, with a harmonic mean of 32.3.", "The remaining notes are on the crystal's structure and ground state.", "The magnetic order is undecided, since the lowest states are too close to rank with confidence."]}, "run_times": {"this_property": ["r²SCAN single point with band energies, 8 runs (18 atoms, 512 k-points, spin-polarised): from 68 s (bands at 58 k-points) to 3.5 min (bands at 320 k-points) on 16 vCPUs, summing to 19 min.", "BoltzTraP2, band interpolation and Boltzmann transport, 4 runs (18 atoms, 22 bands): from 6 s (58 irreducible k-points) to 13 s (908 irreducible k-points) on 4 vCPUs (AMD EPYC), summing to 33 s.", "Together these used 5.1 vCPU-hours."]}}